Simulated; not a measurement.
{"formula": "ZnS", "space_group": "P3m1", "property": "relaxed structure and formation energy", "method": {"name": "r²SCAN", "program": "dft", "known_error": "On compounds other than oxides and halides in our tests, it missed measured formation enthalpies by 0.06 eV per atom and volumes by 1.6% on average. Its competing phases and elements may have used any of our builds. Put on one zero, their energies agreed within 0.13 meV per atom in nine of ten, but about one magnetic run in fifty ended in another state."}, "notes": ["A learned potential took the relaxation's first steps, and DFT finished it. No distortion of lower symmetry was looked for, except any that an order of spins or orbitals brings, so the crystal may be unstable against one.", "The hull is built from a list of measured and predicted phases of these elements, in the same method. Most of those were relaxed by a learned potential and then loosely by DFT, which in a few left the potential's cell as it was.", "A label such as Zn1 counts that element's sites, in the structure's order.", "The formation energy is relative to hcp Zn and orthorhombic S₈.", "The gap in r²SCAN is typically 20 to 30% too narrow, by our tests."], "values": {"formation_energy_eV_per_atom": -0.981, "energy_above_hull_meV_per_atom": 0, "cohesive_energy_eV_per_atom": 3.19, "band_gap_eV": 2.72, "gap_is_direct": true, "least_direct_gap_eV": 2.72, "density_g_per_cm3": 4.13, "volume_Å3_per_atom": 19.57, "magnetic_order": "none", "dimensions_of_bonding": 3, "is_polar": true, "nearest_neighbours_Å": {"Zn–S": 2.33}, "neighbours": {"Zn1, Zn2, Zn3, Zn4, Zn5, Zn6, Zn7, Zn8, Zn9, Zn10, Zn11, Zn12, Zn13, Zn14, Zn15, Zn16, Zn17, Zn18, Zn19 and Zn20": "4 S at 2.33 to 2.34 Å [ZnS₄ tetrahedron]", "S1, S2, S3, S4, S5, S6, S7, S8, S9, S10, S11, S12, S13, S14, S15, S16, S17, S18, S19 and S20": "4 Zn at 2.33 to 2.34 Å"}, "shortest_distances_of_other_pairs_Å": {"Zn–Zn": 3.81}, "lowest_mixture_of_other_formulas": [{"formula": "ZnS2", "space_group": "Pa-3", "share_of_atoms": 0.75, "formation_energy_eV_per_atom": -0.51, "structure_is_from": "the Materials Project"}, {"formula": "Zn", "share_of_atoms": 0.25}], "energy_above_that_mixture_meV_per_atom": -598}, "measured": ["Measured on ZnS (sphalerite, F-43m): band gap 3.8 eV (p-type).", "Measured on ZnS (β, F-43m): band gap 3.6 eV (0 K).", "Measured on ZnS (zincblende, F-43m): band gap 3.54 eV (300 K, direct).", "Measured on ZnS (zincblende, F-43m): band gap 3.7 eV (300 K).", "Measured on ZnS (cubic, F-43m): band gap 3.67 eV (298 K).", "Measured on ZnS (phase not stated): cohesive energy 3.16 eV per atom.", "Measured on ZnS (zinc blende, F-43m): cohesive energy 609 kJ/mol, or 3.16 eV per atom.", "Measured on ZnS (sphalerite, F-43m): cohesive energy 3.17 eV per atom.", "Measured on ZnS (wurtzite, P63mc): density 4.11 g/cm³ (300 K).", "Measured on ZnS (phase not stated): density 4.08 g/cm³.", "Measured on ZnS (phase not stated): density 4.079 g/cm³ (300 K).", "Measured on ZnS (phase not stated): formation enthalpy -202.9 kJ/mol (298 K).", "Measured on ZnS (F-43m): formation enthalpy -206 kJ/mol (298 K, thermochemical tables).", "Measured on ZnS (zincblende, F-43m): formation enthalpy -206 kJ/mol, or -1.068 eV/atom (298.15 K).", "Measured: volume 19.78 Å³/atom (diffraction)."], "structure": {"cell": {"a": 3.81, "c": 62.287}, "sites": [["Zn", "1a", 0, 0, 0], ["Zn", "1a", 0, 0, 0.1001], ["Zn", "1a", 0, 0, 0.2001], ["Zn", "1a", 0, 0, 0.3002], ["Zn", "1a", 0, 0, 0.45], ["Zn", "1a", 0, 0, 0.5501], ["Zn", "1a", 0, 0, 0.6502], ["Zn", "1a", 0, 0, 0.8], ["Zn", "1b", "1/3", "2/3", 0.05], ["Zn", "1b", "1/3", "2/3", 0.2501], ["Zn", "1b", "1/3", "2/3", 0.4001], ["Zn", "1b", "1/3", "2/3", 0.6001], ["Zn", "1b", "1/3", "2/3", 0.7501], ["Zn", "1b", "1/3", "2/3", 0.9], ["Zn", "1c", "2/3", "1/3", 0.1501], ["Zn", "1c", "2/3", "1/3", 0.3501], ["Zn", "1c", "2/3", "1/3", 0.5001], ["Zn", "1c", "2/3", "1/3", 0.7001], ["Zn", "1c", "2/3", "1/3", 0.85], ["Zn", "1c", "2/3", "1/3", 0.9501], ["S", "1a", 0, 0, 0.0626], ["S", "1a", 0, 0, 0.1627], ["S", "1a", 0, 0, 0.2627], ["S", "1a", 0, 0, 0.4126], ["S", "1a", 0, 0, 0.5126], ["S", "1a", 0, 0, 0.6127], ["S", "1a", 0, 0, 0.7626], ["S", "1a", 0, 0, 0.9625], ["S", "1b", "1/3", "2/3", 0.0125], ["S", "1b", "1/3", "2/3", 0.2126], ["S", "1b", "1/3", "2/3", 0.3626], ["S", "1b", "1/3", "2/3", 0.5626], ["S", "1b", "1/3", "2/3", 0.7126], ["S", "1b", "1/3", "2/3", 0.8625], ["S", "1c", "2/3", "1/3", 0.1126], ["S", "1c", "2/3", "1/3", 0.3127], ["S", "1c", "2/3", "1/3", 0.4625], ["S", "1c", "2/3", "1/3", 0.6626], ["S", "1c", "2/3", "1/3", 0.8125], ["S", "1c", "2/3", "1/3", 0.9126]], "relaxed_in": "r²SCAN", "before_relaxation": {"source": "a calculated one from the Materials Project", "space_group": "P3m1", "cell": {"a": 3.807, "c": 62.296}, "sites": [["Zn", "1a", 0, 0, 0], ["Zn", "1a", 0, 0, 0.1], ["Zn", "1a", 0, 0, 0.2], ["Zn", "1a", 0, 0, 0.3001], ["Zn", "1a", 0, 0, 0.45], ["Zn", "1a", 0, 0, 0.55], ["Zn", "1a", 0, 0, 0.65], ["Zn", "1a", 0, 0, 0.8], ["Zn", "1b", "1/3", "2/3", 0.05], ["Zn", "1b", "1/3", "2/3", 0.25], ["Zn", "1b", "1/3", "2/3", 0.4], ["Zn", "1b", "1/3", "2/3", 0.6], ["Zn", "1b", "1/3", "2/3", 0.75], ["Zn", "1b", "1/3", "2/3", 0.9], ["Zn", "1c", "2/3", "1/3", 0.15], ["Zn", "1c", "2/3", "1/3", 0.35], ["Zn", "1c", "2/3", "1/3", 0.5], ["Zn", "1c", "2/3", "1/3", 0.7], ["Zn", "1c", "2/3", "1/3", 0.85], ["Zn", "1c", "2/3", "1/3", 0.9501], ["S", "1a", 0, 0, 0.0626], ["S", "1a", 0, 0, 0.1626], ["S", "1a", 0, 0, 0.2626], ["S", "1a", 0, 0, 0.4126], ["S", "1a", 0, 0, 0.5126], ["S", "1a", 0, 0, 0.6126], ["S", "1a", 0, 0, 0.7626], ["S", "1a", 0, 0, 0.9626], ["S", "1b", "1/3", "2/3", 0.0125], ["S", "1b", "1/3", "2/3", 0.2125], ["S", "1b", "1/3", "2/3", 0.3626], ["S", "1b", "1/3", "2/3", 0.5625], ["S", "1b", "1/3", "2/3", 0.7126], ["S", "1b", "1/3", "2/3", 0.8625], ["S", "1c", "2/3", "1/3", 0.1125], ["S", "1c", "2/3", "1/3", 0.3126], ["S", "1c", "2/3", "1/3", 0.4625], ["S", "1c", "2/3", "1/3", 0.6626], ["S", "1c", "2/3", "1/3", 0.8126], ["S", "1c", "2/3", "1/3", 0.9126]]}}, "notes_on_the_results": {"notes": ["Through its 4 S, each Zn shares corners with 12 Zn (Zn–S–Zn 109 to 110°).", "Another structure of this formula, a measured one (COD 9000107) in space group F-43m, lies 1 meV per atom below the crystal, which counts as a tie, and has nearly the same volume.", "No moments survive from a start with parallel spins.", "The band gap is direct, at Γ."]}, "run_times": {"relaxation_and_ground_state": ["The learned potential PET-MAD, first guess at the structure, which DFT may not use (40 atoms): 10 s on 4 vCPUs (AMD EPYC).", "r²SCAN single point, 2 runs (40 atoms): 18 s (36 k-points, spin-polarised) and 19 s (100 k-points) on 16 vCPUs (AMD EPYC).", "r²SCAN relaxation (40 atoms, 36 k-points, 4 steps): 17 s on 16 vCPUs (AMD EPYC).", "r²SCAN single point with band energies, 2 runs (40 atoms, 36 k-points): 13 s (bands at 8 k-points) and 23 s (bands at 28 k-points) on 16 vCPUs (AMD EPYC).", "Together these used 25 vCPU-minutes."]}}